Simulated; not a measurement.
{"formula": "TiIr4Zn2Sn", "space_group": "P4/mmm", "property": "optical response and colour of a metal", "method": {"name": "r²SCAN", "program": "dft", "known_error": "In our tests on 21 metals, its reflectance near 633 nm missed the measured one by 4 percentage points in the median, but by 19 to 28 in copper, TiN and AuAl₂, and in an earlier test by 38 in VN."}, "notes": ["The spectrum is that of independent particles, without local fields or spin–orbit coupling. The free electrons' damping isn't calculated, but taken as 0.1 eV. The transitions between bands are smeared by 0.1 eV, and their lifetimes, which would smooth peaks and dips, are left out.", "A reflectance is a flat surface's at normal incidence, and the colour is that of its mirror reflection in daylight. They and ε are means over polarisations. The film is free-standing and has that mean ε, and the sunlight is AM1.5G. The sphere is far smaller than the wavelength, and a value for a range is a mean over photon energy. The dip is the lowest clear local minimum from 390 to 750 nm, and its place is only rough.", "The lowest plasmon is taken as the first energy at which ε₁ rises through zero with an ε₂ under 2, or under 5 if that zero is sharp. The strongest peak of energy loss can lie far higher. Over 8 eV ε₁ often grazes zero, so the plasmon can be many eV wide, and another zero could have counted. Its energy hasn't been tested against measurement."], "values": {"unscreened_plasma_energy_of_free_electrons_eV": 3.8, "least_unscreened_plasma_energy_over_polarisations_eV": 3.34, "polarisation_of_plasmon_and_onset": "along c", "lowest_plasmon_eV": 18.98, "interband_onset_eV": null, "reflectance_percent": {"450 nm": 53, "550 nm": 54, "633 nm": 52, "650 nm": 51}, "permittivity_at_633_nm": {"ε1": 13, "ε2": 24}, "dip_in_reflectance": {"wavelength_nm": 410, "reflectance_percent": 50}, "interband_ε2": {"0.5 eV": 74, "0.75 eV": 22, "1 eV": 15, "1.25 eV": 15, "1.5 eV": 16, "2 eV": 24, "3 eV": 18, "5 eV": 9.4}, "colour_CIELAB": {"L*": 78, "a*": -2, "b*": 1, "C*": 2}, "sunlight_absorbed_by_an_opaque_piece_percent": 47, "daylight_through_a_10_nm_film_percent": 17, "width_of_hyperbolic_range_eV": 0.0, "absorption_of_a_small_sphere_in_water_um2_per_um3": {"400 to 700 nm": 9.7, "700 to 1350 nm": 5.0}, "mean_interband_ε2_from_800_to_2500_nm": 23}, "structure": {"cell": {"a": 4.237, "c": 6.535}, "sites": [["Ti", "1a", 0, 0, 0], ["Ir", "4i", 0, 0.5, 0.2426], ["Zn", "1b", 0, 0, 0.5], ["Zn", "1c", 0.5, 0.5, 0], ["Sn", "1d", 0.5, 0.5, 0.5]], "relaxed_in": "r²SCAN", "starting_structure": "a calculated one from the Open Quantum Materials Database"}, "ground_state": {"method": "r²SCAN", "program": "dft", "energy_above_hull_meV_per_atom": 60, "magnetic_order": "none"}, "notes_on_the_results": {"notes": ["The free electrons' plasma energy is 3.80 eV (3.3 across c and 4.6 along c). The plasmon is given for light polarised along c, where the crystal conducts best. That polarisation's ε₁ first rises through zero at 1.29 eV, but with an ε₂ of 11 that is too damped to count as a plasmon. The lowest zero that is sharp, or has little loss, is the plasmon at 18.98 eV.", "Up to 8 eV, the mean ε₂ of the transitions between bands has a local peak of 25 at 2.2 eV. For light polarised along c, the ε₂ of the transitions between bands is already over 1 at 0.3 eV, the lowest energy that is looked at, so no onset is given. A clear window, in which it stays under 1 just above the plasmon, is looked for only where the plasmon lies under 5 eV.", "At 633 nm, depending on the polarisation, it reflects 49% across c and 57% along c, a contrast of 8 points.", "Between 0.5 and 5 eV, a small sphere of it in water absorbs with its most prominent peak at 1.26 eV, where its cross-section for each volume is 6.5 μm² per μm³ and ε is −1.9 + 11i for the polarisation that absorbs most. By 5 eV that cross-section has risen further, to 52. The sphere's plasmon needs ε₁ near −3.5 and a small ε₂.", "From 2.73 eV to 3.18 eV, ε₁ is negative for one polarisation and positive for another, and that is the widest of several such stretches. But to count as hyperbolic it has to be larger in size than ε₂ in both, and no such range is 0.05 eV wide. Within that stretch it comes nearest at 2.88 eV, where ε is 4.6 + 19i across c and −0.56 + 19i along c."]}, "run_times": {"this_property": ["r²SCAN single point with independent-particle optics (8 atoms, 500 k-points, 123 bands, k·p interpolation between the k-points): 70 s on 4 vCPUs (AMD EPYC)."]}}